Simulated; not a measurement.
{"formula": "Ba2Au2SbAs", "space_group": "P-6m2", "property": "plasma frequency and Fermi velocity", "method": {"name": "r²SCAN+rVV10", "program": "The DFT code and BoltzTraP2 26.3.1", "known_error": "In our tests on 28 metals, its plasma frequencies missed the measured ones by 13% in the median and were mostly too high, most of all in the magnets Fe and FeSn, at 1.7 and 2.6 times the measured."}, "notes": ["The sums over the Fermi surface are at 300 K, without spin–orbit coupling. The plasma frequency is Drude's, unscreened. All electrons are taken to have one mean free path λ, which isn't calculated. Correlations that make electrons heavier are left out."], "caution": "Some of these results are doubtful; see the notes after them.", "structure": {"cell": {"a": 4.67, "c": 9.172}, "sites": [["Ba", "2g", 0, 0, 0.24], ["Au", "1c", "1/3", "2/3", 0], ["Au", "1f", "2/3", "1/3", 0.5], ["Sb", "1d", "1/3", "2/3", 0.5], ["As", "1e", "2/3", "1/3", 0]], "relaxed_in": "r²SCAN+rVV10", "starting_structure": "a calculated one from the Open Quantum Materials Database"}, "values": {"plasma_frequency_eV": 1.22, "rms_fermi_velocity_1e5_m_per_s": 5.21, "resistivity_times_mean_free_path_1e-16_ohm_m2": 196, "lowest_plasma_frequency_eV": 0.23, "highest_plasma_frequency_eV": 1.49, "resistivity_times_mean_free_path_along_best_axis_1e-16_ohm_m2": 134, "resistivity_times_mean_free_path_along_worst_axis_1e-16_ohm_m2": null}, "ground_state": {"method": "r²SCAN+rVV10", "program": "dft", "energy_above_hull_meV_per_atom": 14, "magnetic_order": "none"}, "notes_on_the_results": {"notes": ["The plasma frequency is 1.49 eV in the ab plane and 0.23 along c, with a root mean square of 1.22. On their own k-mesh, these sums have 0.061 states per eV and atom at the Fermi level.", "The resistivity times λ is 134 × 10⁻¹⁶ Ω m² in the ab plane and 2800 along c, with a harmonic mean of 196. A product of over 999 isn't given as a value, since it is only rough, and the k-mesh's noise can make it far too low.", "These figures aren't quite converged: between the two densest k-meshes that were used, the lowest, the middle and the highest plasma frequency differ by 0.00, 0.07 and 0.07 eV, and their root mean square by 5%.", "A check of the slopes at some points suggests that the interpolation makes the plasma frequency about 4% too low.", "In this method it has few carriers, whose number rests on a slight overlap of the bands, so these figures are only rough.", "The remaining notes are on the crystal's structure and ground state.", "The ground state's bands, in r²SCAN+rVV10, touch or overlap only slightly, and that functional can close a real gap."]}, "run_times": {"this_property": ["r²SCAN+rVV10 single point with band energies, 2 runs (6 atoms, 405 k-points): 20 s (bands at 42 k-points) and 28 s (bands at 96 k-points) on 4 vCPUs (AMD EPYC).", "r²SCAN+rVV10 single point with band energies, 17 runs (6 atoms, 405 k-points): from 11 s (bands at 264 k-points) to 45 s (bands at 2,009 k-points) on 16 vCPUs (AMD EPYC), summing to 7.5 min.", "BoltzTraP2, band interpolation and Boltzmann transport, 5 runs (6 atoms): from 3 s (3 bands, 42 irreducible k-points) to 28 s (4 bands, 1,617 irreducible k-points) on 4 vCPUs (AMD EPYC), summing to 44 s.", "BoltzTraP2, band interpolation and Boltzmann transport, 2 runs (6 atoms, 4 bands): 1.8 min (4,350 irreducible k-points) and 17 min (12,054 irreducible k-points) on 32 vCPUs (Intel Xeon).", "Together these used 12 vCPU-hours."]}}